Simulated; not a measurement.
{"material": "amorphous SiO₂/largely crystalline HfO₂ with an oxide layer of 50% Ga and 50% Zr", "family": "dipole layers between amorphous silica and largely crystalline hafnia", "design": {"dopant": "Zr", "codopant": "Ga", "share": 50}, "added_cations_1e14_per_cm2": {"Ga": 3.63, "Zr": 3.63}, "method": "Learned potentials made this structure. NEP89 quenched the two films, and PET-MAD relaxed them, and then, with every mass set to 25 u, melted the middle of the stack at 5000 K, held it at 3200 K for 4.5 ps, cooled it to 1400 K in 9 ps and then to 100 K, and relaxed it. r²SCAN at 500 eV (PAW, Γ point, dipole correction) then relaxed it for up to 12 steps, towards 0.12 eV/Å. Atoms tagged 0 stayed where the potentials put them, and those tagged 2 moved as one body. The undoped stacks' and crystalline oxides' values were calculated beforehand in the DFT code, with the same PAW files. A threshold shift is the vacuum step of a blank, which is the same stack with a layer of HfO₂, less this stack's.", "check_against_measurements": "This method missed its check: for six elements, differences between mean shifts were 0.32 V off, where 0.25 was allowed and predicting no change gives 0.44. That supports a large change's direction, and not its size. The other quantities are unchecked. No measured shift was compared for Ga. No measured shift was compared for Zr.", "limits": "There is no silicon channel, gate metal or fixed charge, and the layer was put at the interface by hand. The potentials have no explicit long-range electrostatics. PET-MAD's energies favour large dipoles more than r²SCAN's do, so it probably exaggerates differences between layers. The slab's free faces can set its gap. The melt's height is fixed by an assumed volume for each oxide, which the added thickness mostly repeats.", "note": "This is one small glass. Its step scatters from glass to glass by 0.6 to 1.2 V, depending on the layer, so only the mean of many is a prediction. A state's shares are as the DFT code divides it among the atoms, and another division would give other shares.", "zero_of_the_shifts": "The blank only adds HfO₂ to HfO₂, which should shift nothing, yet its vacuum step lies 0.26 ± 0.05 V from that of the stack with no layer, for an unknown cause. So the zero of these shifts is unsure by about that much, and those from the blank were mostly more negative than the measured ones.", "threshold_shift_of_all_cells_V": {"mean": 0.006, "standard_error": 0.062, "cells": 125, "mean_from_the_stack_with_no_layer": 0.278}, "r2SCAN": {"vacuum_step_hafnia_less_silica_eV": -2.15, "slab_gap_eV": 3.983, "highest_filled_state_shares": {"O": 0.96, "Si": 0.01, "Hf": 0.02, "Ga": 0.01, "Zr": 0.01}, "lowest_empty_state_shares": {"O": 0.39, "Si": 0.0, "Hf": 0.6, "Ga": 0.0, "Zr": 0.0}, "threshold_shift_V": 0.473, "largest_force_left_eV_per_angstrom": 0.062, "dopants": {"Ga": {"effective_coordination_number": 4.32, "oxygen_bond_angstrom": 1.899, "share_of_its_oxygens_on_Si": 0.38, "share_of_its_oxygens_on_Hf": 0.69}, "Zr": {"effective_coordination_number": 5.27, "oxygen_bond_angstrom": 2.088, "share_of_its_oxygens_on_Si": 0.39, "share_of_its_oxygens_on_Hf": 0.74}}, "Si_O_Si_bridges": 40, "oxygens_on_one_Si": 16, "O_O_bonds": 0}, "structure_from_the_learned_potentials": {"cell_angstrom": [10.5, 10.5, 29.0], "elements": "O O O O Si O O Si Si Si O O Si O O O O Si Si O O O O O Si Si O Si O O O O O Si Si Si O Si Si Si Si O O O O O O Si O O O O O O O O O O Si Si Si O O Si O O Si O O O Si O O O Hf O O Hf O O O Hf O O Hf O Hf Hf O O O O Hf Hf Hf O O O Hf Hf O O O O O O O Hf Hf Hf Hf O O Hf Hf O O O O Hf O O Hf Hf O Hf O Hf O O O Hf O O O O O O Hf O O O O O Ga Zr O Ga Ga Zr O O O O O O O O O Ga Zr O O Zr O O", "tags": "0100101111100111011011101001101010000000011100100110101000010000011011102121121212222122211211122112222222111111122211111211211212121212222212111111111111111111111111", "positions_angstrom": [[6.782, 2.084, 7.631], [8.528, 8.269, 10.987], [2.41, 1.189, 8.428], [6.141, 0.869, 5.391], [9.931, 8.045, 11.783], [6.708, 7.78, 6.659], [4.452, 8.687, 11.038], [10.468, 0.665, 11.535], [10.142, 5.494, 9.969], [2.819, 8.207, 15.362], [1.674, 3.685, 12.954], [4.824, 8.987, 5.512], [7.979, 6.825, 7.078], [5.471, 2.537, 12.075], [4.392, 5.984, 10.301], [0.2, 6.898, 10.804], [10.348, 5.186, 8.313], [2.516, 0.432, 9.853], [7.983, 7.229, 9.882], [9.706, 1.882, 8.033], [1.362, 0.965, 10.833], [6.25, 9.801, 16.208], [8.528, 5.716, 10.208], [5.014, 4.557, 7.828], [4.888, 2.145, 10.643], [10.426, 5.354, 6.698], [1.465, 5.712, 6.246], [0.163, 3.572, 12.357], [2.202, 9.385, 9.433], [2.702, 5.34, 8.523], [0.139, 4.192, 10.827], [10.083, 3.88, 6.141], [10.256, 1.97, 12.503], [9.359, 0.531, 8.868], [7.016, 2.098, 6.018], [4.957, 0.007, 6.119], [5.346, 5.989, 5.569], [6.513, 0.741, 8.488], [1.21, 9.049, 8.151], [5.143, 7.518, 6.179], [9.977, 2.309, 6.487], [6.399, 7.35, 9.851], [8.733, 9.392, 15.516], [9.631, 4.457, 13.249], [9.336, 6.486, 6.202], [7.905, 10.429, 8.506], [3.825, 0.895, 10.672], [2.366, 6.455, 7.396], [0.948, 1.643, 6.152], [1.709, 4.178, 15.526], [6.12, 1.366, 9.909], [7.331, 5.355, 7.267], [9.607, 7.477, 13.29], [8.602, 1.874, 5.678], [4.204, 3.436, 9.91], [1.222, 7.476, 7.942], [6.362, 3.542, 5.618], [3.753, 7.246, 7.042], [2.174, 0.802, 6.832], [5.18, 7.246, 10.915], [5.979, 4.816, 6.548], [10.334, 9.829, 8.427], [5.356, 10.391, 7.717], [4.13, 4.898, 9.144], [1.809, 9.721, 6.804], [10.498, 9.588, 12.037], [2.666, 4.063, 14.174], [3.577, 0.885, 6.012], [9.3, 0.817, 10.437], [9.692, 6.66, 15.719], [7.18, 9.041, 15.066], [8.545, 7.534, 8.397], [7.617, 5.477, 21.782], [8.094, 4.446, 18.609], [2.365, 6.596, 22.079], [2.339, 6.802, 20.073], [3.574, 5.343, 13.868], [9.367, 1.344, 22.08], [9.356, 7.125, 19.916], [7.615, 8.003, 21.59], [7.065, 7.394, 14.881], [4.115, 4.012, 23.179], [4.107, 2.756, 21.596], [5.866, 7.969, 23.542], [2.365, 1.347, 22.08], [6.63, 4.816, 13.745], [5.867, 6.595, 22.074], [4.115, 9.261, 23.177], [2.368, 5.162, 23.609], [0.494, 1.465, 17.857], [4.133, 6.186, 18.304], [0.612, 8.002, 21.593], [7.559, 8.033, 19.446], [1.956, 10.441, 17.645], [3.951, 2.751, 19.14], [5.869, 5.16, 23.603], [0.614, 2.753, 21.598], [0.173, 9.701, 18.785], [6.102, 0.154, 18.059], [5.867, 1.345, 22.079], [9.366, 2.717, 23.551], [2.363, 7.969, 23.548], [5.866, 10.409, 23.605], [2.367, 10.411, 23.607], [4.115, 0.23, 21.787], [7.615, 2.753, 21.595], [5.689, 3.833, 19.267], [9.39, 5.616, 17.47], [7.52, 2.754, 19.477], [0.742, 2.745, 19.45], [4.074, 7.752, 19.514], [2.132, 1.47, 16.0], [0.502, 9.649, 16.389], [0.616, 9.258, 23.178], [7.616, 9.257, 23.176], [9.367, 10.408, 23.607], [5.609, 5.409, 16.192], [5.629, 9.061, 19.125], [5.995, 6.722, 19.947], [9.461, 0.091, 17.248], [8.463, 4.448, 15.926], [7.616, 0.228, 21.789], [4.012, 1.176, 15.512], [5.261, 6.246, 14.412], [9.365, 7.966, 23.545], [0.742, 7.926, 19.468], [2.317, 4.037, 19.438], [7.618, 4.011, 23.175], [5.948, 1.374, 19.841], [9.365, 5.16, 23.605], [7.656, 6.842, 17.835], [0.616, 4.009, 23.182], [2.322, 1.457, 19.774], [5.865, 2.72, 23.547], [8.019, 9.748, 18.462], [0.616, 0.226, 21.787], [0.618, 5.475, 21.789], [2.365, 2.72, 23.552], [9.368, 6.594, 22.076], [4.107, 8.005, 21.593], [2.641, 9.005, 18.886], [4.115, 5.479, 21.788], [0.326, 3.996, 17.699], [3.661, 3.632, 17.39], [5.688, 3.193, 13.706], [8.519, 5.738, 14.256], [4.02, 0.252, 13.809], [10.33, 8.322, 15.01], [7.883, 2.659, 15.962], [6.051, 5.455, 18.073], [3.187, 9.581, 16.215], [4.269, 1.031, 17.699], [7.553, 1.718, 17.637], [0.638, 6.532, 18.023], [5.637, 7.074, 12.471], [1.548, 8.32, 14.384], [9.349, 1.961, 19.948], [9.535, 1.812, 15.828], [4.19, 8.064, 14.418], [0.679, 2.672, 16.254], [2.411, 5.221, 17.464], [3.864, 2.935, 14.416], [6.738, 9.627, 13.618], [4.924, 9.283, 12.905], [6.294, 2.201, 15.145], [2.747, 6.86, 16.254]]}, "structure_after_r2SCAN": {"cell_angstrom": [10.5, 10.5, 29.0], "elements": "O O O O Si O O Si Si Si O O Si O O O O Si Si O O O O O Si Si O Si O O O O O Si Si Si O Si Si Si Si O O O O O O Si O O O O O O O O O O Si Si Si O O Si O O Si O O O Si O O O Hf O O Hf O O O Hf O O Hf O Hf Hf O O O O Hf Hf Hf O O O Hf Hf O O O O O O O Hf Hf Hf Hf O O Hf Hf O O O O Hf O O Hf Hf O Hf O Hf O O O Hf O O O O O O Hf O O O O O Ga Zr O Ga Ga Zr O O O O O O O O O Ga Zr O O Zr O O", "tags": "0100101111100111011011101001101010000000011100100110101000010000011011102121121212222122211211122112222222111111122211111211211212121212222212111111111111111111111111", "positions_angstrom": [[6.782, 2.084, 7.631], [8.503, 8.246, 10.955], [2.41, 1.189, 8.428], [6.141, 0.869, 5.391], [9.912, 8.003, 11.729], [6.708, 7.78, 6.659], [4.453, 8.664, 10.932], [10.457, 0.615, 11.528], [10.116, 5.462, 9.946], [2.85, 8.092, 15.203], [1.695, 3.61, 12.798], [4.824, 8.987, 5.512], [7.979, 6.825, 7.078], [5.473, 2.525, 12.028], [4.376, 5.955, 10.318], [0.182, 6.864, 10.754], [10.348, 5.186, 8.313], [2.507, 0.422, 9.846], [7.964, 7.199, 9.856], [9.706, 1.882, 8.033], [1.35, 0.934, 10.825], [6.226, 9.703, 16.04], [8.503, 5.69, 10.198], [5.014, 4.557, 7.828], [4.872, 2.136, 10.613], [10.426, 5.354, 6.698], [1.465, 5.712, 6.246], [0.157, 3.503, 12.278], [2.201, 9.376, 9.431], [2.702, 5.34, 8.523], [0.097, 4.129, 10.762], [10.083, 3.88, 6.141], [10.244, 1.916, 12.5], [9.359, 0.531, 8.868], [7.016, 2.098, 6.018], [4.957, 0.007, 6.119], [5.346, 5.989, 5.569], [6.513, 0.741, 8.488], [1.21, 9.049, 8.151], [5.143, 7.518, 6.179], [9.977, 2.309, 6.487], [6.383, 7.304, 9.755], [8.733, 9.297, 15.395], [9.658, 4.394, 13.193], [9.336, 6.486, 6.202], [7.905, 10.429, 8.506], [3.814, 0.881, 10.67], [2.366, 6.455, 7.396], [0.948, 1.643, 6.152], [1.728, 4.091, 15.366], [6.108, 1.343, 9.907], [7.331, 5.355, 7.267], [9.581, 7.401, 13.22], [8.602, 1.874, 5.678], [4.184, 3.42, 9.884], [1.222, 7.476, 7.942], [6.362, 3.542, 5.618], [3.753, 7.246, 7.042], [2.174, 0.802, 6.832], [5.189, 7.232, 10.838], [5.979, 4.816, 6.548], [10.334, 9.829, 8.427], [5.356, 10.391, 7.717], [4.13, 4.898, 9.144], [1.809, 9.721, 6.804], [10.486, 9.535, 12.012], [2.681, 4.004, 14.009], [3.577, 0.885, 6.012], [9.29, 0.796, 10.439], [9.679, 6.562, 15.635], [7.191, 8.969, 14.916], [8.545, 7.534, 8.397], [7.646, 5.266, 21.573], [8.136, 4.261, 18.469], [2.394, 6.385, 21.87], [2.364, 6.594, 19.876], [3.59, 5.279, 13.68], [9.396, 1.133, 21.871], [9.38, 6.87, 19.672], [7.644, 7.792, 21.381], [7.049, 7.331, 14.77], [4.144, 3.801, 22.97], [4.136, 2.544, 21.386], [5.894, 7.757, 23.332], [2.394, 1.136, 21.871], [6.65, 4.789, 13.602], [5.896, 6.383, 21.864], [4.143, 9.05, 22.968], [2.397, 4.951, 23.399], [0.49, 1.294, 17.687], [4.165, 5.968, 18.139], [0.641, 7.791, 21.383], [7.568, 7.826, 19.24], [1.964, 10.285, 17.487], [3.976, 2.571, 18.934], [5.897, 4.949, 23.393], [0.642, 2.542, 21.388], [0.15, 9.508, 18.626], [6.11, -0.033, 17.906], [5.895, 1.134, 21.869], [9.395, 2.506, 23.341], [2.392, 7.758, 23.339], [5.894, 10.198, 23.396], [2.395, 10.2, 23.397], [4.144, 0.019, 21.577], [7.644, 2.542, 21.385], [5.725, 3.62, 19.061], [9.419, 5.468, 17.348], [7.556, 2.564, 19.286], [0.764, 2.559, 19.254], [4.081, 7.554, 19.306], [2.143, 1.374, 15.872], [0.51, 9.514, 16.241], [0.644, 9.047, 22.968], [7.645, 9.046, 22.966], [9.395, 10.196, 23.398], [5.6, 5.285, 15.998], [5.636, 8.852, 18.93], [6.014, 6.516, 19.75], [9.452, -0.051, 17.122], [8.456, 4.337, 15.812], [7.645, 0.017, 21.579], [4.037, 1.15, 15.4], [5.253, 6.214, 14.26], [9.394, 7.755, 23.336], [0.773, 7.735, 19.259], [2.349, 3.839, 19.22], [7.646, 3.8, 22.966], [5.99, 1.172, 19.668], [9.393, 4.949, 23.395], [7.644, 6.656, 17.639], [0.645, 3.798, 22.972], [2.334, 1.259, 19.569], [5.893, 2.509, 23.337], [8.008, 9.557, 18.293], [0.645, 0.015, 21.578], [0.646, 5.264, 21.579], [2.393, 2.508, 23.343], [9.396, 6.383, 21.866], [4.136, 7.794, 21.383], [2.632, 8.798, 18.695], [4.143, 5.268, 21.578], [0.334, 3.821, 17.52], [3.728, 3.454, 17.179], [5.693, 3.186, 13.644], [8.515, 5.674, 14.151], [4.04, 0.222, 13.714], [10.351, 8.209, 14.912], [7.916, 2.536, 15.808], [6.074, 5.251, 17.867], [3.182, 9.459, 16.066], [4.288, 0.878, 17.558], [7.603, 1.519, 17.462], [0.718, 6.353, 17.813], [5.702, 7.079, 12.368], [1.553, 8.136, 14.259], [9.377, 1.737, 19.753], [9.55, 1.686, 15.662], [4.203, 8.026, 14.237], [0.683, 2.54, 16.074], [2.458, 5.062, 17.257], [3.863, 2.886, 14.295], [6.786, 9.585, 13.475], [4.957, 9.3, 12.77], [6.277, 2.156, 15.063], [2.877, 6.725, 16.077]]}, "run_times": ["melt and quench of 2 cells with the learned potential PET-MAD, 64 runs (166 atoms): 2,154 to 4,766 s each on 4 vCPUs (AMD EPYC, Intel Xeon).", "r²SCAN relaxation, 128 runs (166 atoms): 99 to 749 s each on 16 vCPUs (AMD EPYC, Intel Xeon).", "HSE06 single point, 4 runs (166 atoms): 464 to 892 s each on 16 vCPUs (AMD EPYC, Intel Xeon)."]}